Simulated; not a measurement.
{"subject": "A step of wet etching: the Si–N bond of Si(SiH₃)₂(NH₂)–NHSiH₃, attacked in water by water, with 3 further water molecules", "context": "The cluster is a free molecule that stands for one site of silicon-rich nitride, with no lattice to hold it. The etchant is met in rinses and every aqueous bath. Clusters and etchants are crossed systematically, so this needn't be a workable etch, and one step's rate isn't a film's etch rate.", "cluster_smiles": "N[Si:1]([SiH3])([SiH3])[NH:2][SiH3]", "etchant_smiles": "[OH2:3]", "numbered_atoms": "1 is the centre, 2 leaves it, and 3 or an atom like it attacks. Protons on N, O, S and halogens are free to move, so the names are of the starting forms.", "total_charge": 0, "method": {"search": "A learned potential (OrbMol-v2), with a correction for the solvent that we fitted to DFT, searched at random for the complexes, intermediates and saddles, with protons passing directly or by way of the other molecules. It kept only paths on which the named etchant breaks the named bond, though a water may bind the centre too, and which leave the cluster's other bonds whole. So an attack by another of the molecules, on another bond or on a capping group may be faster. Most of that search ran on a quicker network that we taught to copy the potential, which then refined the lowest. All structures are closed shells, so no path by way of radicals, or of the solid's own electrons and holes, was searched.", "structures_and_vibrations": "B3LYP-D4 in PySCF, in a C-PCM continuum of water with SMD's radii (but at least 2 Å for metals), then converged the lowest candidates, followed each saddle downhill to both its ends by relaxations in short steps, and gave the vibrations, by differences of its forces. Its basis is def2-SVP on H to F, and def2-TZVP on heavier atoms without the main groups' f functions, with diffuse functions on N, chalcogens and halogens. Every structure, vibration and energy here is from DFT or beyond. ", "energies": "Final energies are single points by PySCF, in the def2-TZVPD basis with density fitting, in SMD's continuum of water at 25 °C, with SMD18's radii for Br and I and at least 2 Å for each metal. Elements past Kr have def2's scalar-relativistic core potentials, and there is no other relativity, no spin–orbit coupling and no counterpoise correction. The second continuum is C-PCM, with 1.2 times the van der Waals radii (1.32 Å for H, and at least 2.4 Å for metals) and no surface tensions. The values in a vacuum are on the same structures. There most ions with two or more negative charges don't bind their last electrons, which only the basis holds in. CCSD(T) is a composite estimate of its basis limit in a vacuum, with ωB97M-V's solvation energy added: Hartree–Fock in quadruple zeta, MP2's correlation extrapolated from triple and quadruple zeta (both by PySCF), and Psi4's DLPNO-CCSD(T) less its local MP2 in triple zeta, with its normal cut-offs, but for a tight one on pairs and looser ones on triples. The bases are jun-cc-pV(n+d)Z for H, B to F and Al to Cl, cc-pwCVnZ for the d block, and aug-cc-pwCVnZ less its highest diffuse shell for the heavier p block, with core potentials from Cu on. The d block's outer cores and the heavier p block's d shells are correlated, and other cores are frozen. On 14 small reactions of ours, the local approximation was 0.014 eV (0.6% of their mean size) from canonical CCSD(T) on average, and at most 0.04 eV (3%), and bound every complex a little too weakly.", "charges_and_bond_orders": "Charges, Wiberg's bond orders (both in intrinsic atomic orbitals) and frontier levels are ωB97M-V's in SMD. Atoms are numbered by their lines in that point's own structure, and angles are in degrees.", "free_energies": "A free energy adds to each method's energy the zero-point and thermal terms of a rigid rotor and harmonic oscillator, with Grimme's free-rotor entropy for soft modes, at 1 mol/L. Each state is the lowest arrangement that was found for it, with no symmetry number or entropy of conformers, so values are for one bond. Changes of conformer and of hydrogen bonds, the moves of protons away from an intermediate's centre or within the reactants' and products' complexes, and a metal's uptake of water are all taken to be fast.", "barriers_and_rates": "The barrier is the largest rise in free energy along the path, from the separate reactants, their complex, or any intermediate that is reached before that rise's top. B3LYP-D4, with estimated thermal terms, judges which minima off the path are so reached. But where such a minimum seemed deep enough to raise the barrier, and its way in lay within about 30 kJ/mol of that top, ωB97M-V at 25 °C settles it for all methods. Every method's barrier is along the path that is lowest by ωB97M-V, which needn't be its own lowest. Rates are Eyring's, with no tunnelling or recrossing. The continuum is that of pure water at 25 °C at every temperature, which is a rough stand-in for a hot or concentrated bath, and its own entropy is counted in the energy. Bringing molecules together costs a gas's entropy here, so a barrier from the separate reactants probably grows too fast with temperature, by roughly 15 kJ/mol in 100 K, and these rates give no reliable activation energy."}, "known_errors": "These calculations missed their check against measurements, in every method. On 31 measured rates of molecules in water, ωB97M-V's barriers are 13 kJ/mol (17%) off on average, which is over a hundredfold in rate. It orders 49 of 53 clearly different pairs of molecules' rates rightly, but its differences are about as far off as the measured ones are large. Against 19 etch rates of Si, Ge and their compounds, each taken as one site's barrier, it's 27 kJ/mol (30%) off, and orders only 16 of 21 clear pairs rightly, so it doesn't predict selectivities. Its 22 activation energies are 30 kJ/mol (51%) too low on average. No molecule tested an oxidation, fluoride's attack on Si, or any bond of Si or Ge but Si–O, and nothing tested HfO₂, ZrO₂, a low-k film or any III–V compound but AlN. For Si–N bonds, ωB97M-V's barriers are 38 kJ/mol (40%) too low on average against six etch rates of silicon nitride, and they wrongly make it faster than silica in dilute HF. In our own tests, three new searches in place of the one, with an earlier and less thorough way of following them up, moved 102 barriers by 4 kJ/mol (6%) on average, 13 of them by over 10, and by at most 26. Converging and vibrating the structures again in a triple-zeta basis on every atom moved 21 smaller cases' barriers by 1.2 kJ/mol (1.4%) on average, and by at most 4. The forces leave out the grid's response. Adding it, on a finer grid, moved 34 structures' free energies by 0.3 kJ/mol on average (0.4% of a typical barrier), and by at most 3.", "separate_reactants": {"about": "The zero of every level is the cluster alone at 1 mol/L, and the etchant together with its waters at 13.8 mol/L, which is pure water's 55.3 shared among such clusters, each in the continuum.", "cluster": {"centre": "Si2", "centre's_charge": 0.91, "centre's_neighbours": [{"atoms": "Si2–N5", "group": "NH(Si), which leaves", "length_ang": 1.744, "bond_order": 0.79, "charge": -1.18, "hydrogen_bonds_accepted": 0}, {"atoms": "Si2–N1", "group": "NH₂", "length_ang": 1.729, "bond_order": 0.86, "charge": -1.03, "hydrogen_bonds_accepted": 0, "angle_from_the_leaving_atom": 118}, {"atoms": "Si2–Si3", "group": "SiH₃", "length_ang": 2.348, "bond_order": 0.95, "charge": 0.35, "angle_from_the_leaving_atom": 107}, {"atoms": "Si2–Si4", "group": "SiH₃", "length_ang": 2.35, "bond_order": 0.95, "charge": 0.34, "angle_from_the_leaving_atom": 109}], "highest_filled_eV": -9.337, "lowest_empty_eV": 0.945}, "etchant_with_its_waters": {"molecules": "4 H₂O", "highest_filled_eV": -11.552}}, "mechanism": "associative: the centre takes a new group, and the bond breaks afterwards", "lowest_path_found": [{"point": "the reactants' complex", "molecules": "Si₄H₁₂N₂ + 4 H₂O", "free_energy_at_25_C_kJ_per_mol": {"ωB97M-V": 15.9, "PBE0-D3(BJ)": 10.4, "r²SCAN-D4": 10.4, "LC-ωPBE-D3(BJ)": 14.5, "ωB97M-V in C-PCM": 23.9}, "energy_without_thermal_terms_by_ωB97M-V_kJ_per_mol": -34.3, "centre": "Si2", "centre's_charge": 0.93, "centre's_neighbours": [{"atoms": "Si2–N5", "group": "NH(Si), which leaves", "length_ang": 1.73, "bond_order": 0.83, "charge": -1.16, "hydrogen_bonds_accepted": 0}, {"atoms": "Si2–N1", "group": "NH₂", "length_ang": 1.752, "bond_order": 0.79, "charge": -1.0, "hydrogen_bonds_accepted": 1, "angle_from_the_leaving_atom": 109}, {"atoms": "Si2–Si3", "group": "SiH₃", "length_ang": 2.356, "bond_order": 0.94, "charge": 0.33, "angle_from_the_leaving_atom": 110}, {"atoms": "Si2–Si4", "group": "SiH₃", "length_ang": 2.353, "bond_order": 0.94, "charge": 0.34, "angle_from_the_leaving_atom": 110}]}, {"point": "saddle 1", "what": "Between the two ends of its descents, Si2–O7 forms and H23 moves from O7 to O10.", "unstable_mode_per_cm": "561i", "that_mode_mostly_changes": ["O10–H23", "O7–H23"], "free_energy_at_25_C_kJ_per_mol": {"ωB97M-V": 77.8, "PBE0-D3(BJ)": 70.7, "r²SCAN-D4": 64.0, "LC-ωPBE-D3(BJ)": 72.5, "ωB97M-V in C-PCM": 84.6}, "energy_without_thermal_terms_by_ωB97M-V_kJ_per_mol": 30.6, "centre": "Si2", "centre's_charge": 0.86, "centre's_neighbours": [{"atoms": "Si2–N5", "group": "NH(Si), which leaves", "length_ang": 1.734, "bond_order": 0.84, "charge": -1.17, "hydrogen_bonds_accepted": 0}, {"atoms": "Si2–N1", "group": "NH₃", "length_ang": 1.865, "bond_order": 0.61, "charge": -0.77, "hydrogen_bonds_accepted": 0, "angle_from_the_leaving_atom": 104}, {"atoms": "Si2–Si3", "group": "SiH₃", "length_ang": 2.345, "bond_order": 0.97, "charge": 0.4, "angle_from_the_leaving_atom": 109}, {"atoms": "Si2–Si4", "group": "SiH₃", "length_ang": 2.342, "bond_order": 0.96, "charge": 0.39, "angle_from_the_leaving_atom": 109}, {"atoms": "Si2–O7", "group": "OH₂", "length_ang": 2.83, "bond_order": 0.07, "charge": -0.83, "hydrogen_bonds_accepted": 1, "angle_from_the_leaving_atom": 176}], "other_changing_bonds": [{"atoms": "O7–H23", "length_ang": 1.152, "bond_order": 0.49}, {"atoms": "O10–H23", "length_ang": 1.286, "bond_order": 0.38}]}, {"point": "intermediate 1", "what": "an adduct", "molecules": "Si₄H₁₄N₂O + 3 H₂O", "free_energy_at_25_C_kJ_per_mol": {"ωB97M-V": 5.5, "PBE0-D3(BJ)": 7.6, "r²SCAN-D4": 2.0, "LC-ωPBE-D3(BJ)": 5.3, "ωB97M-V in C-PCM": 9.1}, "energy_without_thermal_terms_by_ωB97M-V_kJ_per_mol": -59.1, "centre": "Si2", "centre's_charge": 0.96, "centre's_neighbours": [{"atoms": "Si2–N5", "group": "NH(Si), which leaves", "length_ang": 1.765, "bond_order": 0.76, "charge": -1.13, "hydrogen_bonds_accepted": 1}, {"atoms": "Si2–N1", "group": "NH₃", "length_ang": 2.171, "bond_order": 0.35, "charge": -0.78, "hydrogen_bonds_accepted": 0, "angle_from_the_leaving_atom": 85}, {"atoms": "Si2–Si3", "group": "SiH₃", "length_ang": 2.36, "bond_order": 0.92, "charge": 0.32, "angle_from_the_leaving_atom": 117}, {"atoms": "Si2–Si4", "group": "SiH₃", "length_ang": 2.365, "bond_order": 0.92, "charge": 0.32, "angle_from_the_leaving_atom": 127}, {"atoms": "Si2–O8", "group": "OH", "length_ang": 1.778, "bond_order": 0.53, "charge": -0.89, "hydrogen_bonds_accepted": 1, "angle_from_the_leaving_atom": 89}]}, {"point": "saddle 2", "what": "Between the two ends of its descents, H24 moves from O9 to N5 and H29 moves from O10 to O9.", "unstable_mode_per_cm": "839i", "that_mode_mostly_changes": ["O10–H29", "O9–H29"], "free_energy_at_25_C_kJ_per_mol": {"ωB97M-V": 76.5, "PBE0-D3(BJ)": 69.2, "r²SCAN-D4": 60.2, "LC-ωPBE-D3(BJ)": 70.7, "ωB97M-V in C-PCM": 83.5}, "energy_without_thermal_terms_by_ωB97M-V_kJ_per_mol": 24.7, "centre": "Si2", "centre's_charge": 0.93, "centre's_neighbours": [{"atoms": "Si2–N5", "group": "NH₂(Si), which leaves", "length_ang": 1.86, "bond_order": 0.62, "charge": -0.95, "hydrogen_bonds_accepted": 0}, {"atoms": "Si2–N1", "group": "NH₃", "length_ang": 2.138, "bond_order": 0.37, "charge": -0.79, "hydrogen_bonds_accepted": 0, "angle_from_the_leaving_atom": 85}, {"atoms": "Si2–Si3", "group": "SiH₃", "length_ang": 2.35, "bond_order": 0.95, "charge": 0.37, "angle_from_the_leaving_atom": 118}, {"atoms": "Si2–Si4", "group": "SiH₃", "length_ang": 2.355, "bond_order": 0.94, "charge": 0.34, "angle_from_the_leaving_atom": 117}, {"atoms": "Si2–O8", "group": "OH", "length_ang": 1.752, "bond_order": 0.58, "charge": -0.93, "hydrogen_bonds_accepted": 0, "angle_from_the_leaving_atom": 93}], "other_changing_bonds": [{"atoms": "N5–H24", "length_ang": 1.094, "bond_order": 0.68}, {"atoms": "O9–H24", "length_ang": 1.572, "bond_order": 0.17}, {"atoms": "O9–H29", "length_ang": 1.181, "bond_order": 0.46}, {"atoms": "O10–H29", "length_ang": 1.248, "bond_order": 0.41}]}, {"point": "intermediate 2", "what": "an adduct", "molecules": "Si₄H₁₅N₂O⁺ + OH⁻ + 2 H₂O", "free_energy_at_25_C_kJ_per_mol": {"ωB97M-V": 40.3, "PBE0-D3(BJ)": 34.3, "r²SCAN-D4": 25.7, "LC-ωPBE-D3(BJ)": 34.9, "ωB97M-V in C-PCM": 43.5}, "energy_without_thermal_terms_by_ωB97M-V_kJ_per_mol": -20.4, "centre": "Si2", "centre's_charge": 0.94, "centre's_neighbours": [{"atoms": "Si2–N5", "group": "NH₂(Si), which leaves", "length_ang": 2.138, "bond_order": 0.36, "charge": -0.95, "hydrogen_bonds_accepted": 0}, {"atoms": "Si2–N1", "group": "NH₃", "length_ang": 2.027, "bond_order": 0.43, "charge": -0.77, "hydrogen_bonds_accepted": 0, "angle_from_the_leaving_atom": 176}, {"atoms": "Si2–Si3", "group": "SiH₃", "length_ang": 2.354, "bond_order": 0.95, "charge": 0.35, "angle_from_the_leaving_atom": 92}, {"atoms": "Si2–Si4", "group": "SiH₃", "length_ang": 2.362, "bond_order": 0.93, "charge": 0.33, "angle_from_the_leaving_atom": 89}, {"atoms": "Si2–O8", "group": "OH", "length_ang": 1.646, "bond_order": 0.79, "charge": -0.96, "hydrogen_bonds_accepted": 0, "angle_from_the_leaving_atom": 87}]}, {"point": "saddle 3", "what": "Between the two ends of its descents, Si2–N5 breaks and H30 moves from N1 to O9.", "unstable_mode_per_cm": "87i", "that_mode_mostly_changes": ["Si2–N5", "O9–H30"], "free_energy_at_25_C_kJ_per_mol": {"ωB97M-V": 58.1, "PBE0-D3(BJ)": 51.1, "r²SCAN-D4": 42.6, "LC-ωPBE-D3(BJ)": 53.2, "ωB97M-V in C-PCM": 65.3}, "energy_without_thermal_terms_by_ωB97M-V_kJ_per_mol": 4.3, "centre": "Si2", "centre's_charge": 0.96, "centre's_neighbours": [{"atoms": "Si2–N5", "group": "NH₂(Si), which leaves", "length_ang": 2.417, "bond_order": 0.22, "charge": -0.97, "hydrogen_bonds_accepted": 0}, {"atoms": "Si2–N1", "group": "NH₃", "length_ang": 1.897, "bond_order": 0.57, "charge": -0.81, "hydrogen_bonds_accepted": 0, "angle_from_the_leaving_atom": 176}, {"atoms": "Si2–Si3", "group": "SiH₃", "length_ang": 2.356, "bond_order": 0.93, "charge": 0.33, "angle_from_the_leaving_atom": 87}, {"atoms": "Si2–Si4", "group": "SiH₃", "length_ang": 2.348, "bond_order": 0.94, "charge": 0.35, "angle_from_the_leaving_atom": 82}, {"atoms": "Si2–O8", "group": "OH", "length_ang": 1.654, "bond_order": 0.76, "charge": -0.91, "hydrogen_bonds_accepted": 0, "angle_from_the_leaving_atom": 80}], "other_changing_bonds": [{"atoms": "N1–H30", "length_ang": 1.127, "bond_order": 0.63}, {"atoms": "O9–H30", "length_ang": 1.466, "bond_order": 0.24}]}, {"point": "the products' complex", "molecules": "Si₃H₁₁NO₂ + SiH₅N + 2 H₂O", "free_energy_at_25_C_kJ_per_mol": {"ωB97M-V": -26.8, "PBE0-D3(BJ)": -22.2, "r²SCAN-D4": -31.5, "LC-ωPBE-D3(BJ)": -24.7, "ωB97M-V in C-PCM": -17.7}, "energy_without_thermal_terms_by_ωB97M-V_kJ_per_mol": -75.0, "centre": "Si2", "centre's_charge": 1.04, "centre's_neighbours": [{"atoms": "Si2–N5", "group": "NH₂(Si), which leaves", "length_ang": 3.867, "bond_order": 0, "charge": -1.0, "hydrogen_bonds_accepted": 1}, {"atoms": "Si2–N1", "group": "NH₃", "length_ang": 2.23, "bond_order": 0.31, "charge": -0.78, "hydrogen_bonds_accepted": 0}, {"atoms": "Si2–Si3", "group": "SiH₃", "length_ang": 2.354, "bond_order": 0.92, "charge": 0.33}, {"atoms": "Si2–Si4", "group": "SiH₃", "length_ang": 2.356, "bond_order": 0.92, "charge": 0.31}, {"atoms": "Si2–O8", "group": "OH", "length_ang": 1.691, "bond_order": 0.69, "charge": -0.86, "hydrogen_bonds_accepted": 2}, {"atoms": "Si2–O10", "group": "OH", "length_ang": 1.741, "bond_order": 0.61, "charge": -0.94, "hydrogen_bonds_accepted": 0}]}], "barrier": {"at_25_C_kJ_per_mol": {"ωB97M-V": 77.8, "PBE0-D3(BJ)": 70.7, "r²SCAN-D4": 64.0, "LC-ωPBE-D3(BJ)": 72.5, "ωB97M-V in C-PCM": 84.6}, "range_over_the_methods_kJ_per_mol": 20.6, "that_range_as_percent_of_ωB97M-V's_barrier": 26, "by_ωB97M-V_it_runs": "from the separate reactants to saddle 1", "its_parts_by_ωB97M-V_kJ_per_mol": {"energy_in_a_vacuum": 57.5, "the_continuum": -26.9, "zero_point_energy": -0.3, "thermal_enthalpy": -2.5, "minus_T_times_entropy": 50.0}, "the_same_rise_by_the_structures'_B3LYP-D4_kJ_per_mol": 71.3}, "rates": [{"celsius": 25, "barrier_by_ωB97M-V_kJ_per_mol": 77.8, "log10_of_the_rate_per_second_in_pure_water": {"ωB97M-V": -0.8, "PBE0-D3(BJ)": 0.4, "r²SCAN-D4": 1.6, "LC-ωPBE-D3(BJ)": 0.1, "ωB97M-V in C-PCM": -2.0}}, {"celsius": 80, "barrier_by_ωB97M-V_kJ_per_mol": 87.5, "log10_of_the_rate_per_second_in_pure_water": {"ωB97M-V": -0.1, "PBE0-D3(BJ)": 1.0, "r²SCAN-D4": 2.0, "LC-ωPBE-D3(BJ)": 0.7, "ωB97M-V in C-PCM": -1.1}}, {"celsius": 160, "barrier_by_ωB97M-V_kJ_per_mol": 101.9, "log10_of_the_rate_per_second_in_pure_water": {"ωB97M-V": 0.7, "PBE0-D3(BJ)": 1.5, "r²SCAN-D4": 2.4, "LC-ωPBE-D3(BJ)": 1.3, "ωB97M-V in C-PCM": -0.2}}], "net_reaction": {"about": "That bond's reaction with the neutral reagent, between separate molecules in the continuum with no explicit water, each at 1 mol/L but for water, which is pure. Against eight measured equilibria, ωB97M-V's net reactions are 28 kJ/mol (109%) too favourable for the four in which HF replaces a borate's OH, and 6 (47%) off on average for the rest.", "smiles": "N[Si]([SiH3])([SiH3])N[SiH3] + O >> N[SiH3] + N[Si](O)([SiH3])[SiH3]", "free_energy_at_25_C_kJ_per_mol": {"ωB97M-V": -35.7, "PBE0-D3(BJ)": -31.1, "r²SCAN-D4": -38.2, "LC-ωPBE-D3(BJ)": -29.9, "CCSD(T)": -33.0, "ωB97M-V in C-PCM": -40.4}, "energy_without_thermal_terms_by_ωB97M-V_kJ_per_mol": -18.9}, "other_saddles_or_held_points": {"about": "These are the structures' own B3LYP-D4 energies, with no thermal terms, above the reactants' complex. None is on the paths above.", "list": [{"between": ["the products' complex", "an adduct"], "is_a_saddle": true, "energy_kJ_per_mol": 23.0, "changing_bonds_ang": ["Si–N 2.23"]}, {"between": ["intermediate 2", "an adduct"], "is_a_saddle": true, "energy_kJ_per_mol": 24.3, "changing_bonds_ang": ["O–H 1.26", "O–H 1.17"]}, {"between": ["the products' complex", "intermediate 1"], "is_a_saddle": true, "energy_kJ_per_mol": 71.0, "changing_bonds_ang": ["N–H 1.25", "Si–N 1.91", "O–H 1.02", "O–H 1.27", "O–H 1.56"]}, {"between": ["an adduct", "an adduct"], "is_a_saddle": true, "energy_kJ_per_mol": 74.9, "changing_bonds_ang": ["N–H 1.39", "O–H 1.15"]}, {"between": ["intermediate 1", "an adduct"], "is_a_saddle": true, "energy_kJ_per_mol": 78.4, "changing_bonds_ang": ["N–H 1.54", "O–H 1.21", "O–H 1.07", "O–H 1.21"]}, {"between": ["the reactants' complex", "an adduct"], "is_a_saddle": true, "energy_kJ_per_mol": 79.1, "changing_bonds_ang": ["Si–O 1.86", "O–H 1.20", "O–H 1.05", "O–H 1.23", "O–H 1.47"]}]}, "starts_in_the_search": 9959, "series": ["Si–NHSiH₃, with NH₂ or SiH₃ on the centre, in which what changes is the number of SiH₃ groups on the centre", "Si(SiH₃)₂(NH₂)–NHSiH₃ with each etchant"], "structures_ang": {"the separate cluster": ["N -0.532 1.493 1.473", "Si 0.172 0.334 0.401", "Si 2.410 0.087 1.067", "Si 0.047 1.306 -1.734", "N -0.522 -1.265 0.351", "Si -1.806 -1.886 -0.625", "H -1.453 1.881 1.271", "H -0.401 1.407 2.481", "H 3.145 -0.797 0.121", "H 2.504 -0.526 2.422", "H 3.114 1.398 1.110", "H 0.355 0.331 -2.816", "H -1.292 1.896 -2.008", "H 1.046 2.408 -1.817", "H -0.209 -1.891 1.097", "H -1.427 -3.164 -1.283", "H -2.103 -0.870 -1.664", "H -3.049 -2.144 0.152"], "the reactants' complex": ["N 1.593 1.434 0.701", "Si 1.406 0.315 -0.634", "Si 2.218 1.211 -2.657", "Si 2.667 -1.590 -0.072", "N -0.265 -0.099 -0.797", "Si -1.413 0.182 -2.056", "O -0.888 -1.973 2.208", "O -2.746 1.348 1.612", "O -3.104 -1.251 0.773", "O -0.265 0.633 2.703", "H 1.256 2.386 0.541", "H -1.114 0.980 2.344", "H 1.584 2.515 -2.995", "H 3.677 1.454 -2.475", "H 2.052 0.292 -3.815", "H 2.014 -2.356 1.027", "H 2.769 -2.490 -1.254", "H 4.047 -1.246 0.366", "H -0.652 -0.568 0.026", "H -2.034 -1.081 -2.533", "H -2.512 1.087 -1.629", "H -0.691 0.817 -3.185", "H -0.159 -2.399 1.732", "H 2.524 1.493 1.120", "H -2.952 0.448 1.259", "H -2.646 1.906 0.826", "H -2.331 -1.622 1.269", "H -3.883 -1.686 1.150", "H -0.568 -1.053 2.408", "H 0.417 0.913 2.038"], "saddle 1": ["N 0.772 0.034 1.122", "Si 0.620 -0.624 -0.617", "Si 1.834 0.765 -2.064", "Si -1.629 -0.915 -1.203", "N 1.400 -2.171 -0.548", "Si 0.772 -3.675 0.042", "O -0.670 1.893 -0.510", "O 1.148 2.972 1.080", "O -1.588 0.132 2.605", "O -2.481 2.055 1.111", "H 1.483 -0.498 1.637", "H -0.122 -0.028 1.680", "H 0.941 1.277 -3.133", "H 2.450 1.910 -1.349", "H 2.923 -0.023 -2.706", "H -1.937 -0.079 -2.389", "H -2.577 -0.608 -0.108", "H -1.838 -2.337 -1.600", "H 2.382 -2.188 -0.829", "H 1.725 -4.304 0.992", "H 0.502 -4.652 -1.045", "H -0.502 -3.377 0.741", "H -1.546 1.998 0.231", "H -0.962 2.273 -1.350", "H 0.479 2.733 0.378", "H 1.947 3.223 0.592", "H -1.991 0.894 2.057", "H -2.178 -0.624 2.464", "H 1.050 1.034 1.164", "H -2.404 2.911 1.556"], "intermediate 1": ["N 2.251 -0.390 0.246", "Si 0.236 -0.605 -0.531", "Si 0.997 -2.538 -1.650", "Si 0.630 1.411 -1.703", "N -0.241 -0.782 1.159", "Si -1.648 -1.695 1.634", "O -0.957 1.925 1.829", "O -1.482 -0.661 -0.988", "O 1.790 2.318 1.544", "O -2.888 1.591 -0.230", "H 2.553 -1.146 0.868", "H 2.285 0.490 0.785", "H 0.009 -3.070 -2.631", "H 1.286 -3.632 -0.678", "H 2.263 -2.281 -2.395", "H 2.065 1.797 -1.817", "H 0.121 1.234 -3.096", "H -0.098 2.578 -1.136", "H 0.514 -0.851 1.840", "H -2.905 -0.919 1.529", "H -1.813 -2.965 0.881", "H -1.445 -2.039 3.068", "H -2.428 0.774 -0.545", "H 2.029 3.076 0.992", "H -1.671 -0.871 -1.914", "H -1.633 2.056 1.129", "H -0.717 0.976 1.699", "H 0.806 2.335 1.590", "H -2.869 2.195 -0.987", "H 2.959 -0.312 -0.489"], "saddle 2": ["N 0.363 -1.767 -0.028", "Si 0.099 -0.019 -1.230", "Si 1.973 -0.644 -2.502", "Si -2.106 -0.742 -1.632", "N 0.397 0.907 0.356", "Si 1.088 2.570 0.245", "O 1.396 -0.549 2.712", "O -0.050 1.458 -2.161", "O -1.882 0.874 1.720", "O -1.122 -1.310 2.443", "H -0.269 -1.795 0.794", "H 0.180 -2.608 -0.582", "H 2.991 0.441 -2.484", "H 2.626 -1.897 -2.033", "H 1.556 -0.847 -3.916", "H -3.037 0.415 -1.515", "H -2.583 -1.823 -0.728", "H -2.200 -1.245 -3.031", "H 0.941 0.367 1.060", "H 0.033 3.506 -0.184", "H 1.515 2.889 1.627", "H 2.255 2.566 -0.656", "H -1.642 -1.688 3.165", "H -0.575 0.976 0.852", "H -0.874 1.964 -2.101", "H 1.477 0.128 3.399", "H 0.441 -0.861 2.755", "H -2.704 0.812 1.214", "H -1.600 -0.208 2.102", "H 1.314 -1.872 0.338"], "intermediate 2": ["N -0.540 -1.888 1.532", "Si -0.703 -0.373 0.195", "Si -3.052 -0.517 0.212", "Si 0.397 -1.656 -1.454", "N -0.741 1.269 -1.174", "Si -1.271 2.783 -0.392", "O 2.390 -1.815 1.659", "O 0.050 0.639 1.253", "O 2.122 1.675 -1.504", "O 2.517 0.705 0.899", "H -0.946 -2.784 1.246", "H -0.951 -1.644 2.439", "H -3.446 -1.925 -0.074", "H -3.603 -0.163 1.549", "H -3.690 0.358 -0.807", "H 1.852 -1.364 -1.528", "H 0.239 -3.112 -1.185", "H -0.188 -1.373 -2.793", "H -1.280 1.054 -2.020", "H -2.271 2.464 0.649", "H -0.090 3.455 0.182", "H -1.901 3.652 -1.415", "H 2.991 1.291 1.506", "H 0.249 1.388 -1.472", "H 1.104 0.728 1.147", "H 2.519 -0.856 1.366", "H 2.856 -2.349 0.999", "H 2.345 1.310 -0.585", "H 2.570 1.084 -2.126", "H 0.474 -2.037 1.693"], "saddle 3": ["N -0.288 -1.727 0.285", "Si -0.049 -0.138 -0.723", "Si 1.705 -0.924 -2.085", "Si -2.186 -0.047 -1.692", "N 0.206 1.975 -1.869", "Si 1.664 2.785 -1.277", "O 1.281 -0.243 2.780", "O 0.279 0.855 0.559", "O -2.306 -1.529 1.901", "O -0.931 -1.109 4.010", "H -0.466 -2.547 -0.304", "H 0.524 -1.962 0.867", "H 2.101 0.022 -3.160", "H 2.906 -1.238 -1.264", "H 1.257 -2.192 -2.728", "H -2.963 1.074 -1.096", "H -2.952 -1.307 -1.494", "H -2.067 0.202 -3.153", "H -0.632 2.526 -1.661", "H 2.220 3.672 -2.331", "H 1.309 3.593 -0.093", "H 2.687 1.770 -0.943", "H -0.844 -1.965 4.456", "H 0.206 1.818 -2.880", "H 0.648 0.449 1.392", "H 0.498 -0.573 3.306", "H 1.716 0.413 3.345", "H -2.825 -0.737 1.699", "H -1.524 -1.286 3.176", "H -1.171 -1.631 0.979"], "the products' complex": ["N 0.306 -0.248 -2.456", "Si -0.840 0.515 -0.702", "Si -2.333 -1.269 -1.067", "Si -1.006 2.554 -1.870", "N 0.744 0.290 2.819", "Si 0.046 -1.187 3.438", "O 1.752 -2.329 -0.187", "O 0.628 0.191 0.071", "O 2.935 1.391 -0.834", "O -1.758 1.029 0.685", "H -0.226 -0.216 -3.330", "H 1.159 0.298 -2.603", "H -3.745 -0.794 -1.100", "H -2.095 -2.031 -2.324", "H -2.229 -2.239 0.062", "H -2.401 2.746 -2.362", "H -0.104 2.701 -3.048", "H -0.720 3.688 -0.943", "H 0.271 1.151 3.103", "H 0.776 -2.318 2.816", "H 0.129 -1.328 4.917", "H -1.379 -1.215 3.038", "H 1.744 0.411 2.999", "H -1.398 1.764 1.204", "H 0.624 0.280 1.072", "H 1.534 -2.791 0.636", "H 1.351 -1.436 -0.079", "H 3.510 0.667 -1.124", "H 2.121 0.942 -0.505", "H 0.603 -1.219 -2.327"]}, "run_times": ["search by a learned potential (OrbMol-v2) plus a model of solvation (30 atoms): 809 s on 32 vCPUs (Intel Xeon).", "convergence of saddles, with the descents to their ends, by B3LYP-D4 in C-PCM water, in PySCF, 10 runs (30 atoms): 340 to 1,213 s each on 8 vCPUs (AMD EPYC, Intel Xeon).", "relaxation of the lowest candidates by B3LYP-D4 in C-PCM water, in PySCF, 6 runs (18 to 30 atoms): 237 to 983 s each on 8 vCPUs (AMD EPYC, Intel Xeon).", "vibrations by B3LYP-D4 in C-PCM water, in PySCF, 7 runs (30 atoms): 530 to 842 s each on 32 vCPUs (AMD EPYC, Intel Xeon).", "def2-TZVPD single points in PySCF, in four functionals in SMD water, and in ωB97M-V also in C-PCM and a vacuum, 16 runs (3 to 30 atoms): 18 to 1,304 s each on 4 vCPUs (AMD EPYC, Intel Xeon).", "search by a learned potential (OrbMol-v2) plus a model of solvation, 3 runs (12 to 18 atoms): 108 to 287 s each on 16 vCPUs (AMD EPYC, Intel Xeon).", "vibrations by B3LYP-D4 in C-PCM water, in PySCF, 2 runs (14 to 18 atoms): 129 to 299 s each on 16 vCPUs (AMD EPYC).", "relaxation of the lowest candidates by B3LYP-D4 in C-PCM water, in PySCF, 4 runs (3 to 14 atoms): 17 to 133 s each on 4 vCPUs (AMD EPYC).", "vibrations by B3LYP-D4 in C-PCM water, in PySCF, 3 runs (3 to 12 atoms): 7 to 235 s each on 4 vCPUs (AMD EPYC, Intel Xeon).", "search by a learned potential (OrbMol-v2) plus a model of solvation, 2 runs (3 to 7 atoms): 10 to 22 s each on 4 vCPUs (AMD EPYC)."]}